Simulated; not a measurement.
{"film": "Ni", "face": "Ni(111)", "precursor": "Ni(Me-amd)2", "co_reactants": ["CH3OH"], "abbreviations": {"HMe-amd": "N,N'-dimethylacetamidine, C4H10N2", "Me-amd": "N,N'-dimethylacetamidinate, C4H9N2"}, "about": "A calculated cycle of thermal atomic layer deposition (ALD), in growth on one face of the film itself, so it says nothing of nucleation on another material. Its values are calculated, and use a measurement only where they say so. The precursor and the process may never have been tried, and volatility wasn't calculated. * marks an adsorbed species, (g) a gas and (s) a solid. Formulas show which atoms are joined, and no multiple bonds.", "caveat": "In rev-vdW-DF2's tests of this slab with Cl, CO and an adatom, a finer k-mesh than the energies' moved an energy of adsorption by up to 0.01 eV (0.8%), a wider cell (where the site was the same) by 0.007 eV (0.4%), and more held layers by 0.01 eV (0.6%), where the percentages are of those energies' mean size. r²SCAN+rVV10 makes the clean slab a stronger magnet than rev-vdW-DF2 does (0.81 μB an atom against 0.65), and can stand apart on it: counted from CH₄ and H₂, it puts a C atom 0.48 eV higher, against at most 0.13 on the pure metals without spin.", "series": ["Thermal ALD on Ni(111) with CH3OH, in which the metal's precursor changes", "Thermal ALD on Ni(111) from Ni(Me-amd)2, in which the co-reactant changes", "Thermal ALD from Ni(Me-amd)2 and CH3OH, in which the film or its face changes"], "conditions": "Ni(Me-amd)2 at 10 Pa for 2 s, then CH3OH at 100 Pa for 10 s, each followed by 5 s in vacuum.", "method": {"slab": "The slab was cut from the crystal at rev-vdW-DF2's lattice (a = 3.497 Å), and is 6.1 Å thick, with its lowest 50% of atoms held. It's a magnet in rev-vdW-DF2, with up to 0.7 μB on an atom, and the learned potentials that proposed its structures take no spin.", "dft": "Plane-wave PAW DFT in our DFT code. Each adsorbed fragment and each step was calculated alone on a slab about 11 to 14 Å wide. Learned potentials proposed poses and paths, and rev-vdW-DF2 gave the structures and the adsorbates' harmonic vibrations. r²SCAN+rVV10, optB88-vdW and RPBE are single points on those. optB88-vdW is close kin to rev-vdW-DF2, so their agreement shows little. RPBE has no dispersion, and can leave a molecule unbound on those structures, which acts as a false barrier to its landing, so its kinetics means little for bulky precursors.", "network": "The steps were listed by rule: the loss of each ligand, the scissions of small fragments, chosen transfers of H and of ligands, and the ways to volatile products. A step outside that list may be faster. A metal complex or silane that any of our cycles doses is taken only in the pose in which it lands, even where a step makes it on the face. Some have a form that is lower by 0.2 to about 2 eV, so such a step can be far too slow. A larger ligand breaks down only by the one or two routes that a rough search with the learned potential PET-MAD found easiest, and takes H in one order. That choice matters: for one Ru precursor, adding other cycles' carbon fragments cut the growth 7 to 600 times, and the precursor's own deposition thousands of times.", "rates": "Harmonic transition-state theory, on the adsorbates' own modes less a saddle's lowest, with those under 50 cm⁻¹ raised to that, and ideal gases with their full entropy. There's no tunnelling, and equivalent paths count once. Diffusion and a molecule's landing in its adsorbed state are assumed to have no barrier. An atom joins or leaves a solid, with no barrier, as a bare adatom. On a flat face a lone one usually lies well above the solid, so the last ligand may leave more easily at a real step or island. A metal atom can also do so with one of the face's O, as at a kink, and in a further run with one halogen. Either can give etching, which may or may not be real. Where DFT's layers of a compound film's own elements, or of Al or Zn, gather into islands, atoms also pass straight between those and the solids, which can speed etching as well as growth, though a step's values are a lone adatom's. Other atoms first have to leave theirs.", "simulation": "Our own mean-field rate equations, with 15 sites a nm² and nothing fitted to measurements, ran from the clean face for up to 100 cycles. Residues can go on building up for thousands, so even a growth that isn't marked as still changing may later fall, or stop. By-products never return, one with a metal, Si or B but no C or H leaves no faster than its vapour pressure in that functional allows (where it isn't also a reactant, and the calculated solids and 100 Pa of O2 can make it up; RPBE's is often many powers of ten above the others', and can give false etching), and the face keeps its structure. In a cycle, residues stay on top and block the face, and a solid that their chemical potentials favour is only noted. The precursor was also run by itself, on the steps that all its cycles on this face share, and once more with its metal's carbides, nitrides, oxides and phosphides free to grow and one atomic layer of the film within reach. Any carbon of its own can also become graphite, with no barrier, in a third such run, and in no other. In those three its own O, and its N except on a nitride, are crowded as its other fragments are. No other solid has a surface of its own, so the model can miss the growth of an oxide that ends a real window. The cycles ended sooner only where they repeated exactly, or were very slow to integrate. Any others are marked as still changing if their deposit varied by over 5% plus 0.005 atoms a nm² in the last 30, unless they swing. A swing's mean can depend on the time steps. Bare foreign adatoms that are under 1e-20 a site name no solid, unless the face also holds islands of them, or bare carbon chains.", "crowding": "A fragment's binding weakens as in DFT's layers of it, or of one with the same two or more atoms other than H, and steeply beyond the densest, which a small cell can make too sharp for a large ligand. Any other, and NH3, is raised by the layer's spreading pressure times its van der Waals footprint, and if it's volatile by at most its binding. Any attraction in DFT's layers is left out, unless single atoms gather into islands. A gas with a calculated vapour pressure counts as volatile above 1e-4 Pa, a sharp switch that can itself start or stop the growth. Only this cycle's own layers lend their curves, so another cycle on this face may crowd the same fragment differently. A molecule that may lie on top of the layer takes almost no room, so one that evaporates slowly can pile up past a layer. A metal complex's saddle is raised as its reactants are, and any other by the mean of its two sides. There are no hydrogen bonds between unlike species, so NH3 and H2O are hindered too much. In 5678 of our rev-vdW-DF2 calculations of a fragment or a saddle in a layer of another, made after this rule was chosen, the mean rise was 0.52 eV, and 0.80 eV by this rule, whose mean error was 0.50 eV (77% of the rises' mean size). 40% of those layers were of O, CO, Cl or F, and 75% on pure metals. A full layer can jam, since a step's products need their whole size in it, which can give a false lack of growth. Growth can be very sensitive to those sizes: making one residue 7% smaller cut one cycle's a hundredfold, and giving fragments that differ only in H their own sizes, in place of one, moved some onsets by over 200 K, in several functionals alike. The model also assumes that H crowds only H, that bare metal atoms crowd only each other, that a co-reactant's own O, N, halogen, Si, B, Al or Zn species crowd only each other (but for O beside a halide or oxide precursor), and that all the rest crowd each other. In DFT's layers those groups do crowd each other. The assumption stands in for a real layer's defects and for reactions on top of it, so the groups' amounts can add up to more than a real face holds. One further run has a single group. Where a layer was calculated in two cells, and its lone fragment binds more strongly in the wider one than in the narrower, that gain is left out, as is any smaller repulsion."}, "checks_against_measurements": ["This model missed our pass mark against published processes (70% of each outcome right, and temperatures within 50 K, better than guessing their median and 75% in order). So did an earlier version, whose cases guided its changes. It ran at its own doses, on flat faces, and is fitted to no case, but wasn't built blind to any. Growth counted, self-limited or not, at any temperature that the paper tried, unless one foreign solid stayed favoured. The figures are rev-vdW-DF2's. Its new cases are too few for a pass. Of 6 processes that grew the metal, it grew it in 3, but all of those are just old cases with one more dose. In 6 that grew an oxide or a nitride, it grew no metal, but nothing else either. For 7 precursors, its temperatures of decomposition were a mean 219 K from the published ones (42% of the absolute temperature; +162 K with its sign), or 120 K (23%; +40 K) if their carbon can become graphite, against 85 K for guessing their median. Many of the published ones are only upper bounds, and one is disputed. On the old cases, which are no test of the changes, it grew the metal in 19 of the 24 that did (RPBE in 4, and rev-vdW-DF2 in 2 if every adsorbate crowds every other), and wrongly in 3 of the 11 that didn't. It was off by 78 K (16%; +58 K) in 18 lowest reported temperatures of growth, against 47 K for guessing, and by 267 K (50%; +255 K) in 8 of decomposition, or 126 K (24%; +37 K) with graphite, against 86 K. Temperatures outside 50 to 650 °C count as those ends, and without graphite 9 of the 15 precursors didn't decompose below 650 °C. Most of the processes that grew the metal burn the ligands of Ru, Rh or Ir, and none confirms the model's growth from a chloride, or of a silicide or an aluminide.", "The model also missed our pass mark on published processes for Co, Cu, Ni, Pt, W and four nitrides, with no silicide or aluminide among them. They were listed beforehand, but the model was then changed after runs on closely related cycles, and a few weren't calculated. In rev-vdW-DF2 it grew the metal in 13 of 15 that did (7 if every adsorbate crowds every other, and 4 in RPBE), though two of those were only a Cu precursor's own decomposition. The count stayed at 13 until more of nitrogen's steps were added, which made it 14, but that came after these results had been seen, so the gain is no test. It grew the metal in just 2 of 12 more that had been set aside as poorer tests. It grew a conducting nitride in 2 of 10 that did, and only from 450 °C. Of 28 that gave an oxide, another nitride or nothing, it wrongly grew the conductor in 11 (4 with that crowding), and nothing in 14. With O₂ or O₃ as the only co-reactant, all 12 processes of Co, Cu, Ni and W really gave oxides, but it gave the metal in 7. It was off by a mean 122 K (23% of the absolute temperature; +89 K with its sign) in 11 lowest reported temperatures of growth, most of all on the nitrides, against 79 K for guessing their median. In 11 temperatures of decomposition, many only bounds and none on Cu or Ni, it was off by 264 K (51%; +264 K), or 135 K (26%; +84 K) with graphite, against 66 K. Those figures count as 650 °C the 2 that didn't grow below that, and the 7 that didn't decompose (1 with graphite).", "Against the tabulated enthalpies of 26 whole reactions of 12 precursors (halides, carbonyls and RuO₄), for each molecule of precursor, the mean absolute error was 1.57 eV (47% of the mean size) in rev-vdW-DF2, 1.59 (47%) in r²SCAN+rVV10, 1.94 (57%) in optB88-vdW and 1.76 (52%) in RPBE. Every one was too far uphill in every method, so the methods' spread doesn't show this error. VASP repeated three of them in all but RPBE, and was a further 0.05 to 0.36 eV uphill (2% to 13% of the error). In rev-vdW-DF2, 93 differences between them of over 0.3 eV (5.1 on average) were 15% off, and 95% had the right sign. So rev-vdW-DF2 missed our pass mark (0.5 eV and 15%). For 3 that burn two precursors' ligands, the mean absolute error was 5.53 eV (8.9% of the mean size) in rev-vdW-DF2, 4.46 (7.1%) in r²SCAN+rVV10, 5.67 (9.1%) in optB88-vdW and 4.88 (7.8%) in RPBE. So rev-vdW-DF2 missed our pass mark (the same).", "Against 15 barriers of small molecules on Ru, Rh, Ir and NiAl, derived from measurements (three are those of functionals that match molecular beams, one of them RPBE), the mean absolute error was 0.41 eV (46% of the mean size) in rev-vdW-DF2, 0.50 (55%) in r²SCAN+rVV10, 0.35 (39%) in optB88-vdW and 0.16 (18%) in RPBE. On average rev-vdW-DF2 put the 7 from the gas 0.56 eV (77%) too low, the 5 splittings on the surface 0.29 eV (31%) too low and the 3 recombinations 0.28 eV (22%) too high. In rev-vdW-DF2, 29 differences between them of over 0.2 eV (0.87 on average) were 58% off, and 86% had the right sign. So rev-vdW-DF2 missed our pass mark (0.2 eV and 25%, with differences under 50% off and 85% right in sign). RPBE met it. Trends between faces are barely tested. No measured case had a halogen, a precursor or a large ligand, or was on Mo or a silicide.", "Against 9 binding energies of H, O and small molecules on Ru, Rh and Ir, derived from measurements, the mean absolute error was 0.33 eV (29% of the mean size) in rev-vdW-DF2, 0.49 (43%) in r²SCAN+rVV10, 0.33 (29%) in optB88-vdW and 0.29 (25%) in RPBE. In rev-vdW-DF2, all of them were too strong. RPBE's error is mostly that of NH₃ and two alkanes, which it binds too weakly or not at all. In rev-vdW-DF2, 7 differences between them of over 0.2 eV (0.61 on average) were 25% off, and 100% had the right sign. So rev-vdW-DF2 missed our pass mark (0.2 eV and 25%, with differences under 50% off and 85% right in sign). Trends between faces are barely tested. No measured case had a halogen, a precursor or a large ligand, or was on Mo or a compound."], "this_network": {"fragments": 79, "steps": {"with a saddle": 125}, "layers": 17}, "how_steps_are_given": "Each functional's list is the reaction energy and the barrier (electronic, in eV), and log10 of the rate constant per second at 200, 300 and 400 °C. All are for the bare face, and count from reactants that lie apart, so crowding changes them. A rate is the constant times each reactant's coverage, and a landing's is for one site at its dose's pressure. The bonds and the prefactor are rev-vdW-DF2's, and the prefactor goes with the electronic barrier at 300 °C. The lists of fastest steps rank only scissions, chosen transfers and desorption, and not additions or most other reverse steps, which may be faster.", "cycle": {"simulation": "rev-vdW-DF2's at 400 °C", "outcome": "no growth of Ni, with solid C favoured", "route": "A closed route for one unit of film, which doesn't run at any useful rate. It's pieced together from the commonest steps in any of that simulation's cycles, with a preference for taking up a co-reactant and for ordinary by-products.", "net": {"reaction": "Ni(Me-amd)2(g) + 7/2 CH3OH(g) → Ni(s) + 7/2 CO(g) + 2 N2(g) + 8 CH4(g)", "electronic energy, and free energy at 200, 300 and 400 °C with each gas at 1 bar, in eV": {"rev-vdW-DF2": [-1.54, -8.23, -9.44, -10.63], "r²SCAN+rVV10": [-1.44, -8.13, -9.34, -10.53], "optB88-vdW": [-1.93, -8.62, -9.82, -11.02], "RPBE": [-3.87, -10.55, -11.76, -12.95]}, "agreement": "The functionals agree on the sign at 300 °C, where they differ by up to 2.42 eV, or 24% of its mean size.", "by_other_methods": {"about": "Enthalpy at 298 K, partly from measurement. The gases and the solid's free atoms are in each method, in Gaussians, with rev-vdW-DF2's vibrations. The atoms condense by their elements' measured enthalpies of sublimation (CRC Handbook, 2000), and a compound forms from its elements in rev-vdW-DF2. It has no spin–orbit coupling, whose lowering of a heavy atom would put deposition further downhill. No rate or simulation uses it. Against the tabulated enthalpies of 12 reductions of gaseous halides and oxides by H₂, the mean absolute error was 0.46 eV (20% of the mean size) in ωB97M-V, 0.55 (23%) in ωB97M(2) and 0.35 (15%) in CCSD(T). So ωB97M-V missed our pass mark (0.5 eV and 15%). On the 26 reactions by which the slabs' methods were checked, the mean absolute error was 0.72 eV (21% of the mean size) in ωB97M-V, 0.85 (25%) in ωB97M(2) and 0.32 (9.4%) in CCSD(T). On the 3 that burn ligands, the mean absolute error was 1.68 eV (2.7% of the mean size) in ωB97M-V, 1.68 (2.7%) in ωB97M(2) and 0.32 (2.1%) in CCSD(T) (on the 1 that gave a value). No scored case had Rh or Ir. The double hybrid ωB97M(2) can break down on Ni and Co complexes: it gives 4.0 eV for Ni(CO)4 → Ni + 4 CO, over twice CCSD(T)'s 1.9. No scored case had Co.", "enthalpy_at_25_°C_eV": {"CCSD(T)": -4.18, "ωB97M-V": -4.27, "ωB97M(2)": -3.8}}}, "doses": [{"dose": "Ni(Me-amd)2", "sum": "Ni(Me-amd)2(g) → Ni(s) + 2 N2(g) + 9/2 CH4(g) + 7/4 C2*", "steps": [{"step": "Ni(Me-amd)2(g) → Ni(Me-amd)2*", "rev-vdW-DF2": [-3.37, 0.0, 3.7, 3.7, 3.7], "r²SCAN+rVV10": [-3.81, 0.0, 3.7, 3.7, 3.7], "optB88-vdW": [-3.37, 0.0, 3.7, 3.7, 3.7], "RPBE": [0.29, 0.29, -11.0, -10.4, -9.9]}, {"step": "Ni(Me-amd)2* → Ni(CH3NC(CH3)NCH2)(Me-amd)* + H*", "rev-vdW-DF2": [-0.22, 0.6, 8.1, 9.0, 9.6], "r²SCAN+rVV10": [-0.15, 0.65, 7.5, 8.5, 9.2], "optB88-vdW": [-0.14, 0.7, 7.0, 8.1, 8.9], "RPBE": [-0.05, 0.75, 6.5, 7.7, 8.5], "bonds_at_the_saddle": "C–H 1.52 Å", "log10_prefactor": 14.3}, {"step": "Ni(CH3NC(CH3)NCH2)(Me-amd)* → Ni(Me-amd)* + CH3NC(CH3)NCH2*", "note": "Its top is the highest of several saddles.", "rev-vdW-DF2": [0.31, 0.99, 4.6, 6.4, 7.7], "r²SCAN+rVV10": [0.08, 0.76, 7.0, 8.5, 9.5], "optB88-vdW": [0.18, 0.97, 4.9, 6.7, 7.9], "RPBE": [-0.65, 0.55, 9.3, 10.3, 11.1], "bonds_at_the_saddle": "Ni–N 2.63 Å", "log10_prefactor": 15.2}, {"step": "Ni(Me-amd)* → Ni* + Me-amd*", "rev-vdW-DF2": [0.19, 0.41, 8.8, 9.5, 10.0], "r²SCAN+rVV10": [0.18, 0.51, 7.7, 8.6, 9.3], "optB88-vdW": [0.21, 0.4, 8.9, 9.6, 10.1], "RPBE": [0.19, 0.33, 9.6, 10.2, 10.6], "bonds_at_the_saddle": "Ni–N 3.47 Å", "log10_prefactor": 13.1}, {"step": "Me-amd* → CH3NC(CH3)NCH2* + H*", "rev-vdW-DF2": [-0.19, 0.55, 8.7, 9.5, 10.1], "r²SCAN+rVV10": [-0.1, 0.64, 7.8, 8.7, 9.4], "optB88-vdW": [-0.12, 0.65, 7.6, 8.6, 9.3], "RPBE": [-0.04, 0.69, 7.3, 8.3, 9.1], "bonds_at_the_saddle": "C–H 1.52 Å", "log10_prefactor": 14.4}, {"step": "CH3NC(CH3)NCH2* → CH3NC(CH3)NCH* + H*", "times": "2", "rev-vdW-DF2": [-0.09, 0.57, 8.6, 9.4, 10.0], "r²SCAN+rVV10": [-0.03, 0.6, 8.2, 9.1, 9.8], "optB88-vdW": [0.01, 0.68, 7.4, 8.5, 9.2], "RPBE": [0.04, 0.68, 7.4, 8.5, 9.2], "bonds_at_the_saddle": "C–H 1.62 Å", "log10_prefactor": 14.4}, {"step": "CH3NC(CH3)NCH* → CH3NC(CH3)NC* + H*", "times": "2", "rev-vdW-DF2": [-0.38, 0.49, 9.2, 9.9, 10.4], "r²SCAN+rVV10": [-0.22, 0.64, 7.6, 8.6, 9.3], "optB88-vdW": [-0.38, 0.5, 9.0, 9.8, 10.3], "RPBE": [-0.53, 0.31, 11.1, 11.5, 11.7], "bonds_at_the_saddle": "C–H 1.45 Å", "log10_prefactor": 14.2}, {"step": "CH3NC(CH3)NC* → CH2NC(CH3)NC* + H*", "times": "2", "rev-vdW-DF2": [0.06, 0.78, 5.8, 6.9, 7.8], "r²SCAN+rVV10": [0.16, 0.83, 5.2, 6.5, 7.4], "optB88-vdW": [0.13, 0.89, 4.6, 6.0, 6.9], "RPBE": [0.33, 1.03, 3.2, 4.8, 5.9], "bonds_at_the_saddle": "C–H 1.54 Å", "log10_prefactor": 13.8}, {"step": "CH2NC(CH3)NC* → CHNC(CH3)NC* + H*", "times": "2", "rev-vdW-DF2": [-0.18, 0.5, 9.0, 9.7, 10.2], "r²SCAN+rVV10": [-0.24, 0.44, 9.7, 10.3, 10.7], "optB88-vdW": [-0.07, 0.62, 7.7, 8.7, 9.4], "RPBE": [-0.06, 0.67, 7.2, 8.3, 9.0], "bonds_at_the_saddle": "C–H 1.64 Å", "log10_prefactor": 14.1}, {"step": "CHNC(CH3)NC* → CNC(CH3)NC* + H*", "times": "2", "rev-vdW-DF2": [-0.72, 0.18, 13.0, 13.1, 13.1], "r²SCAN+rVV10": [-0.7, 0.17, 13.0, 13.1, 13.1], "optB88-vdW": [-0.7, 0.22, 12.5, 12.8, 12.9], "RPBE": [-0.85, 0.03, 13.0, 13.1, 13.1], "bonds_at_the_saddle": "C–H 1.44 Å", "log10_prefactor": 14.6}, {"step": "CNC(CH3)NC* → CNC(CH2)NC* + H*", "times": "2", "rev-vdW-DF2": [0.64, 1.73, -4.0, -1.2, 0.9], "r²SCAN+rVV10": [0.63, 1.79, -4.7, -1.7, 0.4], "optB88-vdW": [0.65, 1.74, -4.2, -1.3, 0.8], "RPBE": [0.76, 2.08, -7.8, -4.3, -1.8], "bonds_at_the_saddle": "C–H 1.83 Å", "log10_prefactor": 14.0}, {"step": "CNC(CH2)NC* → CH2CNC* + CN*", "times": "2", "rev-vdW-DF2": [0.76, 1.44, -1.5, 1.1, 2.8], "r²SCAN+rVV10": [0.4, 1.38, -0.8, 1.6, 3.3], "optB88-vdW": [0.84, 1.5, -2.1, 0.6, 2.4], "RPBE": [1.3, 1.95, -6.9, -3.4, -0.9], "bonds_at_the_saddle": "C–N 1.92 Å", "log10_prefactor": 13.8}, {"step": "CH2CNC* → CH2C* + CN*", "times": "2", "rev-vdW-DF2": [-0.59, 0.42, 9.3, 10.0, 10.6], "r²SCAN+rVV10": [-0.79, 0.41, 9.4, 10.2, 10.7], "optB88-vdW": [-0.61, 0.4, 9.5, 10.2, 10.7], "RPBE": [-0.59, 0.4, 9.5, 10.3, 10.8], "bonds_at_the_saddle": "N–C 1.84 Å", "log10_prefactor": 13.7}, {"step": "CH2C* → CHC* + H*", "times": "2", "rev-vdW-DF2": [-0.03, 0.84, 5.4, 6.7, 7.6], "r²SCAN+rVV10": [-0.11, 0.75, 6.3, 7.5, 8.3], "optB88-vdW": [0.08, 0.96, 4.1, 5.6, 6.7], "RPBE": [0.16, 1.01, 3.6, 5.2, 6.4], "bonds_at_the_saddle": "C–H 1.34 Å", "log10_prefactor": 14.1}, {"step": "CHC* → CH* + C*", "times": "1/4", "rev-vdW-DF2": [0.44, 1.3, -0.6, 1.7, 3.4], "r²SCAN+rVV10": [0.66, 1.51, -2.8, -0.1, 1.8], "optB88-vdW": [0.42, 1.31, -0.7, 1.6, 3.3], "RPBE": [0.5, 1.35, -1.1, 1.3, 3.1], "bonds_at_the_saddle": "C–C 1.96 Å", "log10_prefactor": 13.2}, {"step": "CHC* → C2* + H*", "times": "7/4", "rev-vdW-DF2": [0.51, 1.3, 1.0, 3.1, 4.7], "r²SCAN+rVV10": [0.42, 1.28, 1.2, 3.3, 4.8], "optB88-vdW": [0.53, 1.35, 0.4, 2.6, 4.2], "RPBE": [0.57, 1.35, 0.4, 2.7, 4.3], "bonds_at_the_saddle": "C–H 1.46 Å", "log10_prefactor": 14.5}, {"step": "CN* → C* + N*", "times": "4", "rev-vdW-DF2": [0.42, 1.86, -6.9, -3.5, -1.1], "r²SCAN+rVV10": [0.78, 2.25, -11.0, -6.9, -4.0], "optB88-vdW": [0.45, 1.9, -7.3, -3.9, -1.4], "RPBE": [0.55, 1.95, -7.8, -4.2, -1.7], "bonds_at_the_saddle": "C–N 1.88 Å", "log10_prefactor": 12.9}, {"step": "C* + H* → CH*", "times": "17/4", "rev-vdW-DF2": [-0.43, 0.87, 4.6, 6.2, 7.3], "r²SCAN+rVV10": [-0.42, 0.85, 4.8, 6.3, 7.5], "optB88-vdW": [-0.48, 0.88, 4.5, 6.1, 7.3], "RPBE": [-0.58, 0.85, 4.7, 6.3, 7.4], "bonds_at_the_saddle": "C–H 1.73 Å", "log10_prefactor": 13.8}, {"step": "CH* + H* → CH2*", "times": "9/2", "rev-vdW-DF2": [0.38, 0.66, 6.4, 7.7, 8.6], "r²SCAN+rVV10": [0.29, 0.65, 6.6, 7.9, 8.7], "optB88-vdW": [0.36, 0.67, 6.3, 7.6, 8.5], "RPBE": [0.33, 0.65, 6.6, 7.9, 8.7], "bonds_at_the_saddle": "C–H 1.67 Å", "log10_prefactor": 13.6}, {"step": "CH2* + H* → CH3*", "times": "9/2", "rev-vdW-DF2": [-0.02, 0.63, 6.8, 8.0, 8.9], "r²SCAN+rVV10": [-0.12, 0.62, 6.9, 8.1, 8.9], "optB88-vdW": [-0.07, 0.63, 6.8, 8.0, 8.9], "RPBE": [-0.12, 0.61, 7.0, 8.2, 9.0], "bonds_at_the_saddle": "C–H 1.74 Å", "log10_prefactor": 13.5}, {"step": "CH3* + H* → CH4*", "times": "9/2", "rev-vdW-DF2": [0.14, 0.92, 4.3, 6.1, 7.4], "r²SCAN+rVV10": [0.25, 1.09, 2.4, 4.6, 6.1], "optB88-vdW": [-0.02, 0.85, 5.0, 6.7, 7.9], "RPBE": [-0.42, 0.72, 6.4, 7.8, 8.9], "bonds_at_the_saddle": "C–H 1.56 Å", "log10_prefactor": 14.1}, {"step": "CH4* → CH4(g)", "times": "9/2", "rev-vdW-DF2": [0.13, 0.13, 11.5, 11.5, 11.5], "r²SCAN+rVV10": [0.16, 0.16, 11.1, 11.2, 11.3], "optB88-vdW": [0.17, 0.17, 11.0, 11.1, 11.2], "RPBE": [-0.08, 0.0, 13.0, 13.1, 13.0], "log10_prefactor": 12.7}, {"step": "2 N* → N2*", "times": "2", "rev-vdW-DF2": [0.0, 1.95, -6.9, -3.3, -0.8], "r²SCAN+rVV10": [-0.1, 2.0, -7.4, -3.7, -1.1], "optB88-vdW": [-0.09, 1.96, -7.0, -3.4, -0.8], "RPBE": [-0.5, 1.91, -6.5, -2.9, -0.5], "bonds_at_the_saddle": "N–N 1.73 Å", "log10_prefactor": 13.9}, {"step": "N2* → N2(g)", "times": "2", "rev-vdW-DF2": [0.53, 0.53, 10.0, 10.9, 11.4], "r²SCAN+rVV10": [0.59, 0.59, 9.5, 10.4, 11.0], "optB88-vdW": [0.53, 0.53, 10.0, 10.9, 11.4], "RPBE": [0.09, 0.09, 13.0, 13.1, 13.1], "log10_prefactor": 15.6}, {"step": "Ni* → Ni(s)", "reaction_energy_eV": {"rev-vdW-DF2": -1.17, "r²SCAN+rVV10": -1.26, "optB88-vdW": -1.11, "RPBE": -1.05}}]}, {"dose": "CH3OH", "sum": "7/2 CH3OH(g) + 7/4 C2* → 7/2 CO(g) + 7/2 CH4(g)", "steps": [{"step": "CH3OH(g) → CH3OH*", "times": "7/2", "rev-vdW-DF2": [-0.58, 0.0, 5.2, 5.1, 5.1], "r²SCAN+rVV10": [-0.75, 0.0, 5.2, 5.1, 5.1], "optB88-vdW": [-0.63, 0.0, 5.2, 5.1, 5.1], "RPBE": [0.0, 0.0, 1.6, 1.8, 2.0]}, {"step": "CH3OH* → CH3O* + H*", "times": "7/2", "rev-vdW-DF2": [-0.59, 0.9, 5.5, 6.9, 7.8], "r²SCAN+rVV10": [-0.82, 0.88, 5.8, 7.1, 8.0], "optB88-vdW": [-0.56, 0.95, 5.0, 6.4, 7.4], "RPBE": [-0.31, 1.06, 3.8, 5.4, 6.6], "bonds_at_the_saddle": "O–H 1.31 Å", "log10_prefactor": 14.8}, {"step": "CH3O* → CH3* + O*", "times": "7/2", "rev-vdW-DF2": [-0.32, 1.29, 0.0, 2.3, 3.9], "r²SCAN+rVV10": [-0.28, 1.55, -2.7, 0.0, 2.0], "optB88-vdW": [-0.22, 1.31, -0.2, 2.1, 3.8], "RPBE": [-0.12, 1.37, -0.9, 1.6, 3.3], "bonds_at_the_saddle": "C–O 1.88 Å", "log10_prefactor": 13.6}, {"step": "CH3* + H* → CH4*", "times": "7/2", "values": "as above"}, {"step": "CH4* → CH4(g)", "times": "7/2", "values": "as above"}, {"step": "C2* + O* → CCO*", "times": "7/2", "rev-vdW-DF2": [-0.54, 1.76, -5.3, -2.1, 0.2], "r²SCAN+rVV10": [-0.28, 1.91, -7.0, -3.5, -1.0], "optB88-vdW": [-0.6, 1.76, -5.4, -2.1, 0.2], "RPBE": [-1.0, 1.76, -5.4, -2.1, 0.2], "bonds_at_the_saddle": "C–O 1.77 Å", "log10_prefactor": 13.4}, {"step": "CCO* → CO* + C*", "times": "7/2", "rev-vdW-DF2": [-0.28, 0.92, 3.3, 4.9, 6.0], "r²SCAN+rVV10": [-0.11, 1.04, 2.0, 3.9, 5.1], "optB88-vdW": [-0.22, 0.98, 2.6, 4.3, 5.5], "RPBE": [0.0, 1.12, 1.1, 3.1, 4.5], "bonds_at_the_saddle": "C–C 1.82 Å", "log10_prefactor": 13.0}, {"step": "CO* → CO(g)", "times": "7/2", "rev-vdW-DF2": [2.01, 2.01, -4.7, -1.1, 1.4], "r²SCAN+rVV10": [2.03, 2.03, -4.9, -1.3, 1.2], "optB88-vdW": [1.93, 1.93, -3.9, -0.4, 2.0], "RPBE": [1.48, 1.48, 1.0, 3.6, 5.4], "log10_prefactor": 16.5}, {"step": "2 C* → C2*", "times": "7/4", "rev-vdW-DF2": [-0.36, 1.11, 1.7, 3.7, 5.2], "r²SCAN+rVV10": [-0.66, 1.13, 1.5, 3.5, 5.0], "optB88-vdW": [-0.37, 1.12, 1.6, 3.6, 5.1], "RPBE": [-0.51, 1.05, 2.4, 4.3, 5.6], "bonds_at_the_saddle": "C–C 2.00 Å", "log10_prefactor": 13.5}]}]}, "competing_reactions": {"fastest_steps_of_each_reactant_and_ligand": {"Ni(Me-amd)2*": [{"step": "Ni(Me-amd)2* → Ni(CH3NC(CH3)NCH2)(Me-amd)* + H*", "values": "as above"}, {"step": "Ni(Me-amd)2* → Ni(Me-amd)* + Me-amd*", "rev-vdW-DF2": [0.27, 0.94, 5.5, 7.3, 8.5], "r²SCAN+rVV10": [0.03, 0.78, 7.2, 8.7, 9.7], "optB88-vdW": [0.16, 0.85, 6.5, 8.1, 9.2], "RPBE": [-0.67, 0.32, 12.1, 12.7, 13.1], "bonds_at_the_saddle": "Ni–N 2.97 Å", "log10_prefactor": 15.6}, {"step": "Ni(Me-amd)2* + H* → Ni(Me-amd)* + HMe-amd*", "note": "Its top is the highest of several saddles.", "rev-vdW-DF2": [0.55, 1.54, -0.5, 2.4, 4.4], "r²SCAN+rVV10": [0.49, 1.59, -1.0, 2.0, 4.0], "optB88-vdW": [0.45, 1.5, -0.1, 2.7, 4.7], "RPBE": [-0.2, 1.07, 4.5, 6.5, 7.9], "bonds_at_the_saddle": "Ni–N 1.96 Å, N–H 1.43 Å", "log10_prefactor": 15.9}, {"step": "Ni(Me-amd)2* → Ni(Me-amd)2(g)", "rev-vdW-DF2": [3.37, 3.37, -11.2, -5.0, -0.6], "r²SCAN+rVV10": [3.81, 3.81, -15.9, -8.9, -4.0], "optB88-vdW": [3.37, 3.37, -11.2, -5.0, -0.7], "RPBE": [-0.29, 0.0, 13.0, 13.1, 13.1], "log10_prefactor": 24.6}], "CH3OH*": [{"step": "CH3OH* → CH3OH(g)", "rev-vdW-DF2": [0.58, 0.58, 10.4, 11.3, 11.9], "r²SCAN+rVV10": [0.75, 0.75, 8.6, 9.8, 10.6], "optB88-vdW": [0.63, 0.63, 9.8, 10.8, 11.5], "RPBE": [0.0, 0.0, 13.0, 13.1, 13.1], "log10_prefactor": 16.4}, {"step": "Me-amd* + CH3OH* → HMe-amd* + CH3O*", "rev-vdW-DF2": [-0.31, 0.2, 10.3, 10.4, 10.4], "r²SCAN+rVV10": [-0.36, 0.36, 8.6, 8.9, 9.2], "optB88-vdW": [-0.27, 0.23, 10.0, 10.1, 10.2], "RPBE": [0.16, 0.66, 5.4, 6.3, 7.0], "bonds_at_the_saddle": "O–H 1.25 Å, N–H 1.26 Å", "log10_prefactor": 12.1}, {"step": "CH3OH* → CH2OH* + H*", "rev-vdW-DF2": [0.05, 0.81, 5.7, 6.9, 7.7], "r²SCAN+rVV10": [0.02, 0.98, 3.8, 5.4, 6.5], "optB88-vdW": [0.19, 0.91, 4.6, 6.0, 7.0], "RPBE": [0.42, 0.93, 4.5, 5.9, 6.9], "bonds_at_the_saddle": "C–H 1.56 Å", "log10_prefactor": 14.0}], "Me-amd*": [{"step": "Me-amd* + CH3OH* → HMe-amd* + CH3O*", "values": "as above"}, {"step": "Me-amd* → CH3NC(CH3)NCH2* + H*", "values": "as above"}]}, "the_precursor_alone": {"about": "One dose and purge of the precursor on the clean face at 400 °C, in rev-vdW-DF2's simulation.", "gases_given_off_less_taken_up_per_nm2": {"H2(g)": 17, "HCN(g)": 9.5, "Ni(Me-amd)2(g)": -2.4, "C2H2(g)": 0.02}, "left_on_each_nm2": {"C2*": 4.7, "C*": 0.093}, "one_of_its_routes": "Ni(Me-amd)2(g) → Ni(s) + 4 HCN(g) + 7 H2(g) + 2 C2*", "steps": [{"step": "Ni(Me-amd)2(g) → Ni(Me-amd)2*", "values": "as above"}, {"step": "Ni(Me-amd)2* → Ni(CH3NC(CH3)NCH2)(Me-amd)* + H*", "values": "as above"}, {"step": "Ni(CH3NC(CH3)NCH2)(Me-amd)* → Ni(Me-amd)* + CH3NC(CH3)NCH2*", "values": "as above"}, {"step": "Ni(Me-amd)* → Ni* + Me-amd*", "values": "as above"}, {"step": "Me-amd* → CH3NC(CH3)NCH2* + H*", "values": "as above"}, {"step": "CH3NC(CH3)NCH2* → CH3NC(CH3)NCH* + H*", "times": "2", "values": "as above"}, {"step": "CH3NC(CH3)NCH* → CH3NC(CH3)NC* + H*", "times": "2", "values": "as above"}, {"step": "CH3NC(CH3)NC* → CH2NC(CH3)NC* + H*", "times": "2", "values": "as above"}, {"step": "CH2NC(CH3)NC* → CHNC(CH3)NC* + H*", "times": "2", "values": "as above"}, {"step": "CHNC(CH3)NC* → CNC(CH3)NC* + H*", "times": "2", "values": "as above"}, {"step": "CNC(CH3)NC* → CNC(CH2)NC* + H*", "times": "2", "values": "as above"}, {"step": "CNC(CH2)NC* → CH2CNC* + CN*", "times": "2", "values": "as above"}, {"step": "CH2CNC* → CH2C* + CN*", "times": "2", "values": "as above"}, {"step": "CH2C* → CHC* + H*", "times": "2", "values": "as above"}, {"step": "CHC* → C2* + H*", "times": "2", "values": "as above"}, {"step": "CN* + H* → HCN*", "times": "4", "rev-vdW-DF2": [-0.07, 1.0, 3.3, 5.2, 6.5], "r²SCAN+rVV10": [0.06, 1.1, 2.3, 4.3, 5.7], "optB88-vdW": [-0.07, 1.02, 3.1, 5.0, 6.3], "RPBE": [-0.09, 1.0, 3.3, 5.2, 6.5], "bonds_at_the_saddle": "C–H 1.66 Å", "log10_prefactor": 13.9}, {"step": "HCN* → HCN(g)", "times": "4", "rev-vdW-DF2": [1.7, 1.7, -0.9, 2.2, 4.3], "r²SCAN+rVV10": [1.92, 1.92, -3.2, 0.3, 2.7], "optB88-vdW": [1.55, 1.55, 0.7, 3.5, 5.4], "RPBE": [0.83, 0.83, 8.3, 9.8, 10.8], "log10_prefactor": 17.1}, {"step": "2 H* → H2*, with no saddle by assumption", "times": "7", "note": "Many starts of H2* fell apart as they relaxed on the learned potential PET-MAD, so the simulation lets it split and rejoin with no saddle, beside any path that has one. DFT didn't test that.", "reaction_energy_eV": {"rev-vdW-DF2": 0.82, "r²SCAN+rVV10": 0.85, "optB88-vdW": 0.79, "RPBE": 0.76}}, {"step": "H2* → H2(g)", "times": "7", "rev-vdW-DF2": [0.26, 0.26, 11.8, 12.2, 12.4], "r²SCAN+rVV10": [0.35, 0.35, 10.9, 11.4, 11.7], "optB88-vdW": [0.2, 0.2, 12.5, 12.7, 12.9], "RPBE": [0.0, 0.0, 13.0, 13.1, 13.1], "log10_prefactor": 14.4}, {"step": "Ni* → Ni(s)", "values": "as above"}]}, "by_thermodynamics": {"about": "Each reactant's most favourable overall reaction by itself or with the film, whatever its rate, among the calculated solids and this network's gases, by rev-vdW-DF2's free energy at 300 °C.", "Ni(Me-amd)2": {"reaction": "Ni(Me-amd)2(g) → Ni(s) + 7/2 C(s) + 2 N2(g) + 9/2 CH4(g)", "electronic energy, and free energy at 200, 300 and 400 °C with each gas at 1 bar, in eV": {"rev-vdW-DF2": [-3.62, -7.42, -8.11, -8.79], "r²SCAN+rVV10": [-3.66, -7.45, -8.15, -8.83], "optB88-vdW": [-3.75, -7.54, -8.24, -8.92], "RPBE": [-4.39, -8.19, -8.88, -9.56]}, "agreement": "The functionals agree on the sign at 300 °C, where they differ by up to 0.77 eV, or 9% of its mean size."}, "CH3OH": {"reaction": "CH3OH(g) → 1/4 CO2(g) + 3/4 CH4(g) + 1/2 H2O(g)", "electronic energy, and free energy at 200, 300 and 400 °C with each gas at 1 bar, in eV": {"rev-vdW-DF2": [-0.68, -0.99, -1.04, -1.09], "r²SCAN+rVV10": [-0.7, -1.01, -1.06, -1.11], "optB88-vdW": [-0.68, -0.99, -1.04, -1.1], "RPBE": [-0.78, -1.09, -1.15, -1.2]}, "agreement": "The functionals agree on the sign at 300 °C, where they differ by up to 0.11 eV, or 10% of its mean size."}}, "decomposition_in_the_gas": {"method": "Single points in Gaussian bases in our DFT code, on PBE0-D3(BJ) structures, for the single steps that a search with the learned potential OrbMol-v2 found likeliest. Saddles have transition-state theory's rates, and bonds that break without one a ceiling, from rejoining at every collision. The rates are for 10 Pa of the vapour in 100 Pa of N2, and are forward ones alone, so less is lost where the products rejoin. Surfaces, chains and routes of several steps aren't counted, and can be far faster. Against 5 measured rates of silanes' and aluminium alkyls' eliminations at high pressure, the rates were off by a mean factor of 18.1 in ωB97M-V, 19.8 in PBE0-D3(BJ) and 86.0 in r²SCAN-D4. As free-energy barriers, in ωB97M-V, 8 differences between them of over 0.2 eV (0.68 on average) were 29% off, and 100% had the right sign. So ωB97M-V missed our pass mark (tenfold, with differences under 50% off and 85% right in sign). No transition metal's rate was checked, nor the slowing at low pressure. These rates aren't in the simulation.", "Ni(Me-amd)2": {"fastest_at_400_°C": "Ni(Me-amd)2 → NiH(Me-amd) + CH3NC(CH3)NCH2", "doubts": ["Some of these results are doubtful; see the notes after them."], "log10 of a ceiling on the calculated channels' forward rate per second at 200, 300 and 400 °C": {"ωB97M-V": [-7.4, -2.3, 1.3], "PBE0-D3(BJ)": [-8.8, -3.4, 0.4], "r²SCAN-D4": [-7.5, -3.5, -0.3], "ωB97M(2)": [-10.5, -4.7, -1.8], "CCSD(T)": [-9.3, -5.1, -1.8]}, "notes_on_the_results": {"doubts": ["The fastest channel, Ni(Me-amd)2 → NiH(Me-amd) + CH3NC(CH3)NCH2, needs a change of spin, so its real rate may be lower by many powers of ten.", "ωB97M-V's energy of Ni(Me-amd)2 → NiH(Me-amd) + CH3NC(CH3)NCH2 is 43 kJ/mol below CCSD(T)'s 326 (both electronic), so the main value is unsure.", "The energy of Ni(Me-amd)2 → NiH(Me-amd) + CH3NC(CH3)NCH2 by ωB97M(2) lies 43 kJ/mol outside the other functionals' 283 to 305 (all electronic). Either side may be wrong."]}}, "CH3OH": {"fastest_at_400_°C": "CH3OH → CH3 + OH", "log10 of a ceiling on the calculated channels' forward rate per second at 200, 300 and 400 °C": {"ωB97M-V": [-27.2, -20.1, -15.0], "PBE0-D3(BJ)": [-26.3, -19.3, -14.4], "r²SCAN-D4": [-24.5, -17.9, -13.2], "ωB97M(2)": [-27.5, -20.3, -15.2], "CCSD(T)": [-26.8, -19.7, -14.8]}}}}, "simulated_growth": {"about": "Simulated every 25 °C. Growth is the metal's atoms a nm² in the last cycle, and counts from 0.15. It's unlimited, as in chemical vapour deposition, if it's over 30 or if a dose of the precursor by itself still deposits over a quarter as much after 200 to 1,900 s of it, on the shared steps, which lack any traps or routes that this cycle's add. That deposit may then still be changing, by tenfold or more. What one reactant deposits otherwise is named at about that share, and etching is a net loss of the metal. Such rates assume an endless supply of gas. Self-limited growth needn't be saturated, since the cycle may clear the residues that stop a reactant by itself. A window is where growth is self-limited, the metal's share of the deposit is within 9 at.% of the film's, the precursor doesn't go on depositing with its residues, and no foreign solid is named. One is named only if it's favoured at the end of every dose (in unlimited growth, of the precursor's), among the elements and the incomplete set of compounds, nearly all binary, that were calculated. The face also has to hold over one atom a nm² of each of its foreign elements, even if only in whole ligands, so a solid may be favoured within a window too. Of several, the one that gains most for each of its atoms is named, though another may be more stable. All four functionals put every checked deposition from a halide, a carbonyl or RuO4 too far uphill, by about half of its enthalpy's mean size, so a lack of growth, or etching, may be false even where they agree.", "doubt": "With no Hubbard U, rev-vdW-DF2 forms NiO from its elements with a static energy of -1.50 eV, 40% less in size than r²SCAN+rVV10's -2.51, so it may miss an oxide. The precursor's carbon has no sink in the model's main runs, so any that stays shuts the face, and limits the growth by assumption. A lack of deposition by the precursor alone, or a window's upper end, is therefore no sign that it's stable. In the other limit, if its carbon can also become graphite with no barrier, which may be too easy, the precursor alone first goes on depositing at 300 °C in rev-vdW-DF2. Only bare C atoms and chains become graphite, so any other fragments can jam the face, and delay that by over 100 K.", "rev-vdW-DF2": {"outcomes": {"50 to 650 °C": "no growth of Ni, with solid C favoured"}, "°C": [100, 150, 200, 250, 300, 350, 400], "Ni in a cycle": [0, 0, 0, 0, 0, 0, 0], "Ni from the precursor alone, with no sink for its carbon": [0, 0, 0, 0, 0, 0, 0], "Ni from the precursor alone, if its residues can form solids, and its carbon graphite, with no barrier": [0, 0, 0, 0.014, 0.46, 2.5, 13], "C left in broken ligands by its first dose": [12, 12, 12, 12, 11, 7.5, 9.5], "at_400_°C_where_the_cycles_give_no_growth": {"left_on_each_nm2": {"C2*": 4.7, "C*": 0.093}, "most_limiting_step": "C2H2* → C2H2(g), in the dose and purge of CH3OH. Its barrier on the bare face is 2.83 eV. Made ten times faster both ways, it raises the growth a few cycles later from 0.0018 to 0.013, the most of 35 tried that pile up no residue. Over the last 20 of 200 more cycles the mean growth is 0.013 with that haste, and 0.0018 without."}}, "r²SCAN+rVV10": {"outcomes": {"50 to 650 °C": "no growth of Ni, with solid C favoured"}, "°C": [100, 150, 200, 250, 300, 350, 400], "Ni in a cycle": [0, 0, 0, 0, 0, 0, 0], "Ni from the precursor alone, with no sink for its carbon": [0, 0, 0, 0, 0, 0, 0], "Ni from the precursor alone, if its residues can form solids, and its carbon graphite, with no barrier": [0, 0, 0, 0.0083, 0.18, 1.8, 8.4], "C left in broken ligands by its first dose": [15, 15, 15, 14, 12, 9.0, 9.4], "at_400_°C_where_the_cycles_give_no_growth": {"left_on_each_nm2": {"C2*": 4.7}, "most_limiting_step": "C2H2* → C2H2(g), in the dose and purge of CH3OH. Its barrier on the bare face is 2.99 eV. Made ten times faster both ways, it raises the growth a few cycles later from 0.0014 to 0.0073, the most of 33 tried that pile up no residue. Over the last 20 of 200 more cycles the mean growth is 0.0073 with that haste, and 0.0014 without."}}, "optB88-vdW": {"outcomes": {"50 to 550 °C": "no growth of Ni, with solid C favoured", "575 to 650 °C": "self-limited growth, with solid C favoured"}, "°C": [100, 150, 200, 250, 300, 350, 400], "Ni in a cycle": [0, 0, 0, 0, 0, 0, 0.011], "Ni from the precursor alone, with no sink for its carbon": [0, 0, 0, 0, 0.017, 0, 0], "Ni from the precursor alone, if its residues can form solids, and its carbon graphite, with no barrier": [0, 0, 0, 0.0057, 0.35, 2.0, 8.5], "C left in broken ligands by its first dose": [12, 12, 12, 12, 11, 7.1, 9.4], "at_400_°C_where_the_cycles_give_no_growth": {"left_on_each_nm2": {"C2*": 4.7, "C*": 0.14}, "most_limiting_step": "C2H2* → C2H2(g), in the dose and purge of Ni(Me-amd)2. Its barrier on the bare face is 2.65 eV. Made ten times faster both ways, it raises the growth a few cycles later from 0.011 to 0.94, the most of 34 tried that pile up no residue. Over the last 20 of 200 more cycles the mean growth is 0.94 with that haste, and 0.011 without."}}, "RPBE": {"outcomes": {"50 to 650 °C": "no growth of Ni"}, "°C": [100, 150, 200, 250, 300, 350, 400], "Ni in a cycle": [0, 0, 0, 0, 0, 0, 0], "Ni from the precursor alone, with no sink for its carbon": [0, 0, 0, 0, 0, 0, 0], "Ni from the precursor alone, if its residues can form solids, and its carbon graphite, with no barrier": [0, 0, 0, 0, 0, 0, 0], "C left in broken ligands by its first dose": [0, 0, 0, 0, 0, 0, 0], "at_400_°C_where_the_cycles_give_no_growth": {"left_on_each_nm2": {}}}, "rev-vdW-DF2, if every adsorbate crowds every other": {"50 to 650 °C": "no growth of Ni, with solid C favoured"}}, "one_simulated_cycle": {"about": "Cycle 9 of rev-vdW-DF2's simulation at 400 °C, on each nm². Only the largest amounts are given.", "doses": [{"dose": "Ni(Me-amd)2", "gases_given_off_less_taken_up": {"H2(g)": 0.013, "HCN(g)": 0.0071}, "left_after_its_purge": {"C2*": 4.7, "C*": 0.094}}, {"dose": "CH3OH", "gases_given_off_less_taken_up": {"H2(g)": 0.06, "CH3OH(g)": -0.044, "HCHO(g)": 0.024, "CO(g)": 0.02}, "left_after_its_purge": {"C2*": 4.7, "C*": 0.093}}]}, "simulated_window_up_to_400_°C": {"rev-vdW-DF2": "none", "r²SCAN+rVV10": "none", "optB88-vdW": "none", "RPBE": "none", "agreement": "No functional has one.", "rev-vdW-DF2, if every adsorbate crowds every other": "none"}}